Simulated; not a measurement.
{"formula": "TlCuCr4Se8", "space_group": "F-43m", "property": "Bader charges", "method": {"name": "r²SCAN, with Bader's analysis of the density", "program": "our DFT code", "known_error": "In our tests on over 100 crystals, our DFT code's and VASP's mean charges of an element differed by 0.01 e in the median, and by about 0.3 e at most, in perchlorates, where our DFT code's match a calculation with all the electrons."}, "notes": ["Sites are numbered by element in the order of the structure's list, and are given only where an element's atoms differ by 0.05 e or more.", "A Bader charge is not an oxidation state: in a salt it's usually smaller, and in an alloy it also counts how the atoms share the space.", "Our own script averages the atoms' charges, and gives any maximum of the density on a bond between two like atoms of a non-metal or metalloid to those atoms.", "Electrons between the atoms, as in an electride, count as an atom's unless the density has a maximum there.", "The values leave out spin–orbit coupling.", "The remaining notes are on the crystal's structure and ground state.", "r²SCAN can give a metal moments that are too large, or that the real one lacks, and can choose the wrong order."], "caution": "The crystal's structure or ground state is in some doubt; see the notes after the results.", "values": {"mean_charges_e": {"Tl": 0.76, "Cu": 0.49, "Cr": 1.27, "Se": -0.79}, "charges_of_unlike_sites_e": {"Se1": -0.84, "Se2": -0.74}, "mean_basin_volumes_Å3": {"Tl": 25.2, "Cu": 16.4, "Cr": 10.9, "Se": 27.5}}, "structure": {"cell": {"a": 10.686}, "sites": [["Tl", "4a", 0, 0, 0], ["Cu", "4c", 0.25, 0.25, 0.25], ["Cr", "16e", 0.6203, 0.6203, 0.6203], ["Se", "16e", 0.3833, 0.3833, 0.3833], ["Se", "16e", 0.8583, 0.8583, 0.8583]], "relaxed_in": "r²SCAN", "starting_structure": "a calculated one, made by putting other elements into a structure from the Materials Project or the Crystallography Open Database and relaxing it with the learned potential PET-OMat"}, "ground_state": {"method": "r²SCAN", "program": "our DFT code", "energy_above_hull_meV_per_atom": 17, "magnetic_order": "ferromagnetic"}, "notes_on_the_results": {"notes": ["The remaining notes are on the crystal's structure and ground state.", "The ground state's bands, in r²SCAN, touch or overlap only slightly, and that functional can close a real gap.", "Spin–orbit coupling takes the ground state's density of states at the Fermi level from 0.07 to 0.01 per eV per atom."]}, "run_times": {"this_property": ["Our DFT code, r²SCAN single point with Bader charges (14 atoms, 8×8×8 k-mesh, spin-polarised): 73 s on 16 vCPUs (Intel Xeon)."]}}